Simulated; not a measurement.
{"formula": "C12H6O4·2H2O", "space_group": "P-1", "property": "Bader charges", "method": {"name": "r²SCAN+rVV10, with Bader's analysis of an all-electron density by linearised augmented plane waves (LAPW), on the structure that was relaxed by PAW", "program": "dft", "known_error": "We give no figure for the error by LAPW, which is used since the crystal has a C–C bond under 1.3 Å. How the electrons of a short C–C bond, triple or double, are divided between its two carbons is sensitive to the method and the basis, so those carbons' own charges are less sure than an element's mean."}, "notes": ["Sites are numbered by element in the order of the structure's list, and are given only where an element's atoms differ by 0.05 e or more.", "A Bader charge is not an oxidation state: in a salt it's usually smaller, and in an alloy it also counts how the atoms share the space.", "Our own script averages the atoms' charges, and gives any maximum of the density on a bond between two like atoms of a non-metal or metalloid to those atoms.", "The remaining notes are on the crystal's structure and ground state.", "In a crystal of molecules, the gap in r²SCAN+rVV10 was typically 35 to 45% narrower than by G₀W₀ in our tests."], "structure": {"cell": {"a": 3.609, "b": 6.086, "c": 12.569, "alpha": 100.31, "beta": 87.88, "gamma": 96.18}, "sites": [["C", "2i", 0.0366, 0.4553, 0.1042], ["C", "2i", 0.1161, 0.7119, 0.9758], ["C", "2i", 0.153, 0.6696, 0.0809], ["C", "2i", 0.2993, 0.8409, 0.1642], ["C", "2i", 0.4363, 0.842, 0.677], ["C", "2i", 0.4171, 0.9873, 0.237], ["H", "2i", -0.022, 0.2804, 0.5143], ["H", "2i", 0.0698, 0.4239, 0.185], ["H", "2i", 0.1958, 0.1701, 0.5916], ["H", "2i", 0.2098, 0.8761, 0.9571], ["H", "2i", 0.3481, 0.5152, 0.6331], ["O", "2i", 0.117, 0.3135, 0.5812], ["O", "2i", 0.2674, 0.8879, 0.6014], ["O", "2i", 0.496, 0.6397, 0.6874]], "relaxed_in": "r²SCAN+rVV10", "starting_structure": "a measured one from the Crystallography Open Database"}, "values": {"mean_charges_e": {"C": 0.27, "H": 0.42, "O": -1.24}, "charges_of_unlike_sites_e": {"C1": 0.02, "C2": 0.0, "C3": 0.09, "C4": -0.32, "C5": 1.78, "C6": 0.05, "H1": 0.64, "H2": 0.09, "H3": 0.64, "H4": 0.05, "H5": 0.68}, "mean_basin_volumes_Å3": {"C": 10.8, "H": 3.4, "O": 17.7}}, "ground_state": {"method": "r²SCAN+rVV10", "program": "dft", "energy_above_hull_meV_per_atom": 294, "magnetic_order": "none"}, "notes_on_the_results": {"notes": ["The remaining notes are on the crystal's structure and ground state.", "Its volume ends 11% smaller than in the measured structure from which it began. The calculation leaves out thermal and zero-point expansion."]}, "run_times": {"this_property": ["r²SCAN+rVV10 all-electron LAPW single point with Bader charges (28 atoms, 168 k-points): 6.7 min on 16 vCPUs (Intel Xeon)."]}}